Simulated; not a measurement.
{"formula": "Ti3Pd2Al3", "space_group": "Immm", "property": "Bader charges", "method": {"name": "r²SCAN, with Bader's analysis of the density", "program": "our DFT code", "known_error": "In our tests on over 100 crystals, our DFT code's and VASP's mean charges of an element differed by 0.01 e in the median, and by about 0.3 e at most, in perchlorates, where our DFT code's match a calculation with all the electrons."}, "notes": ["Sites are numbered by element in the order of the structure's list, and are given only where an element's atoms differ by 0.05 e or more.", "A Bader charge is not an oxidation state: in a salt it's usually smaller, and in an alloy it also counts how the atoms share the space.", "Our own script averages the atoms' charges, and gives any maximum of the density on a bond between two like atoms of a non-metal or metalloid to those atoms.", "Electrons between the atoms, as in an electride, count as an atom's unless the density has a maximum there.", "The remaining notes are on the crystal's structure and ground state.", "r²SCAN can give a metal moments that are too large, or that the real one lacks, and can choose the wrong order."], "caution": "The crystal's structure or ground state is in some doubt; see the notes after the results.", "structure": {"cell": {"a": 4.045, "b": 4.084, "c": 15.073}, "sites": [["Ti", "2a", 0, 0, 0], ["Ti", "4j", 0.5, 0, 0.1275], ["Pd", "4i", 0, 0, 0.247], ["Al", "2c", 0.5, 0.5, 0], ["Al", "4j", 0.5, 0, 0.3655]], "relaxed_in": "r²SCAN", "starting_structure": "a calculated one from the Alexandria database"}, "values": {"mean_charges_e": {"Ti": 0.97, "Pd": -1.39, "Al": -0.04}, "charges_of_unlike_sites_e": {"Ti1": 0.77, "Ti2": 1.07, "Al1": -0.71, "Al2": 0.29}, "mean_basin_volumes_Å3": {"Ti": 12.1, "Pd": 20.5, "Al": 15.7}}, "ground_state": {"method": "r²SCAN", "program": "our DFT code", "energy_above_hull_meV_per_atom": 36, "magnetic_order": "ferromagnetic", "kind_of_order_is_decided_in_this_method": false}, "notes_on_the_results": {"notes": ["The remaining notes are on the crystal's structure and ground state.", "The magnetic order is undecided, since the lowest states are too close to rank with confidence."]}, "run_times": {"this_property": ["Our DFT code, r²SCAN single point with Bader charges (8 atoms, 768 k-points, spin-polarised): 51 s on 16 vCPUs (AMD EPYC)."]}}